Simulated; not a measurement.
{"formula": "Cs2NaBiCl6", "space_group": "Fm-3m", "property": "relaxed structure and ground state", "method": {"name": "optB86b-vdW", "program": "VASP 6.6.1", "in_general": "The crystal is relaxed with density functional theory in VASP, a plane-wave PAW code, using optB86b-vdW, a nonlocal van der Waals functional, with spin. DFT starts from a learned potential's guess (PET-MAD or PET-OMat) where that lies near the starting structure, and from the starting structure too where the guess goes far. A few collinear magnetic orders are tried wherever a moment survives, and the relaxation keeps the starting symmetry unless such an order lowers it. All this is at 0 K, for perfectly ordered crystals, without zero-point energy, spin–orbit coupling or a Hubbard U. VASP gives the energies, forces and stresses, and our own optimiser moves the atoms and the cell, with the stress corrected for the finite cutoff.", "caveats": ["Spin–orbit coupling, which is left out, may narrow this gap. In our tests on 266 insulators with bismuth, pooled over methods from PBE and r²SCAN to hybrids and G₀W₀, it took 0.45 eV off the gap in the median, and up to 1.7."]}, "structure": {"cell": {"a": 10.816}, "sites": [["Cs", "8c", 0.25, 0.25, 0.25], ["Na", "4a", 0, 0, 0], ["Bi", "4b", 0.5, 0.5, 0.5], ["Cl", "24e", 0.2503, 0, 0]], "relaxed_in": "optB86b-vdW", "starting_structure": "a measured one from the Crystallography Open Database", "before_relaxation": {"space_group": "Fm-3m", "cell": {"a": 10.843}, "sites": [["Cs", "8c", 0.25, 0.25, 0.25], ["Na", "4a", 0, 0, 0], ["Bi", "4b", 0.5, 0.5, 0.5], ["Cl", "24e", 0.2523, 0, 0]]}}, "values": {"volume_Å3_per_atom": 31.64, "density_g_per_cm3": 3.73, "formation_energy_eV_per_atom": -1.833, "band_gap_eV": 3.73, "least_direct_gap_eV": 3.9, "magnetic_order": "none"}, "measured": ["Measured at 298 K: a = 10.843 Å (Majher et al., Chemistry of Materials, 2019; COD 4002957). The relaxed volume is 0.8% smaller. In the measured cell, the relaxed fractional coordinates put every atom within 0.03 Å of its measured place."], "notes_on_the_results": {"notes": ["Relaxed Cs₂NaBiCl₆: space group Fm-3m, 10 atoms in the primitive cell, 31.64 Å³ per atom, 3.73 g/cm³", "Neighbours: Cs has 12 Cl at 3.82 Å [CsCl₁₂ cuboctahedron]. Na has 6 Cl at 2.71 Å [NaCl₆ octahedron]. Bi has 6 Cl at 2.70 Å [BiCl₆ octahedron]. Cl has 1 Bi at 2.70 Å, 1 Na at 2.71 Å and 4 Cs at 3.82 Å.", "Formation energy: −1.833 eV per atom, from bcc Cs (space group Im-3m), bcc Na (space group Im-3m), rhombohedral Bi (space group R-3m) and Cl₂ molecules.", "Magnetism: no moments survive from a start with parallel spins.", "Band gap (optB86b-vdW): 3.73 eV, indirect, from W to L. The least direct gap is 3.90 eV, at L. Spin–orbit coupling, which is left out, may narrow this gap. In our tests on 266 insulators with bismuth, pooled over methods from PBE and r²SCAN to hybrids and G₀W₀, it took 0.45 eV off the gap in the median, and up to 1.7."]}, "run_times": {"this_calculation": ["VASP, optB86b-vdW single point, 2 runs (10 atoms): 51 s (16 k-points, spin-polarised, light settings) and 65 s (4×4×4 k-mesh) on 16 vCPUs (AMD EPYC).", "The learned potential PET-OMat, finite-difference Hessian to precondition DFT's relaxation (10 atoms): 11 s on 4 vCPUs (AMD EPYC).", "VASP, optB86b-vdW relaxation (10 atoms, 16 k-points, 3 steps): 2.0 min on 16 vCPUs (AMD EPYC).", "VASP, optB86b-vdW single point with band energies (10 atoms, 3×3×3 k-mesh, bands at 33 k-points): 71 s on 16 vCPUs (Intel Xeon).", "Together these used 83 vCPU-minutes."]}}